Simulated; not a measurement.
{"formula": "Ca2Zn3Si", "space_group": "Fmmm", "property": "electric field gradients and quadrupole couplings", "method": {"name": "r²SCAN", "program": "dft", "known_error": "In our tests on 74 crystals, 83 quadrupole couplings of various elements lay typically 10% from the measured ones, and within 25% four times in five, though small ones can be far off."}, "notes": ["The gradients are for atoms at rest. Vzz is the tensor's principal value of largest size. A coupling is the size of eQVzz/h, for the isotope's tabulated quadrupole moment Q (Stone, IAEA, INDC(NDS)-0833, 2021). A site's number counts its element's sites in the structure's order."], "caution": "Some of these results are doubtful; see the notes after them.", "structure": {"cell": {"a": 7.467, "b": 8.794, "c": 15.146}, "sites": [["Ca", "8f", 0.25, 0.25, 0.25], ["Ca", "8g", 0.2429, 0, 0], ["Zn", "8i", 0, 0, 0.1691], ["Zn", "16m", 0, 0.2451, 0.4163], ["Si", "8i", 0, 0, 0.3354]], "relaxed_in": "r²SCAN", "starting_structure": "a calculated one from the Alexandria database"}, "values": {"sites": {"Ca1": {"Vzz_1e21_V_per_m2": 0.28, "asymmetry": 0.95, "isotope": "43Ca", "quadrupole_coupling_size_MHz": 0.276, "highest_NQR_line_MHz": 0.053}, "Ca2": {"Vzz_1e21_V_per_m2": -0.32, "asymmetry": 0.09, "isotope": "43Ca", "quadrupole_coupling_size_MHz": 0.314, "highest_NQR_line_MHz": 0.067}, "Zn1": {"Vzz_1e21_V_per_m2": 11.5, "asymmetry": 0.17, "Vzz_axis": "along a", "isotope": "67Zn", "quadrupole_coupling_size_MHz": 33.8, "highest_NQR_line_MHz": 10.1}, "Zn2": {"Vzz_1e21_V_per_m2": 9.6, "asymmetry": 0.13, "Vzz_axis": "along a", "isotope": "67Zn", "quadrupole_coupling_size_MHz": 28.3, "highest_NQR_line_MHz": 8.46}, "Si": {"Vzz_1e21_V_per_m2": 1.56, "asymmetry": 0.05}}}, "ground_state": {"method": "r²SCAN", "program": "dft", "energy_above_hull_meV_per_atom": 40, "magnetic_order": "none"}, "notes_on_the_results": {"notes": ["At Ca1, Ca2 and Si, a coarser mesh of k-points may change the gradient by up to a quarter, or by 0.04 × 10²¹ V/m² where it is small.", "Where the asymmetry is near 1, Vzz's sign and axis say little."]}, "run_times": {"this_property": ["r²SCAN single point with electric field gradients, 2 runs (12 atoms): 10 s (400 k-points) and 14 s (720 k-points) on 16 vCPUs (AMD EPYC)."]}}